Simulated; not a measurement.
{"formula": "AgZn3", "space_group": "Cmcm", "property": "relaxed structure and formation energy", "method": {"name": "r²SCAN", "program": "dft", "known_error": "On alloys and other crystals with few anions or none in our tests, it missed measured formation enthalpies by 0.05 eV per atom and volumes by 1.5% on average. Its competing phases and elements may have used any of our builds. Put on one zero, their energies agreed within 0.13 meV per atom in nine of ten, but about one magnetic run in fifty ended in another state."}, "notes": ["A learned potential took the relaxation's first steps, and DFT finished it. No distortion of lower symmetry was looked for, except any that an order of spins or orbitals brings, so the crystal may be unstable against one.", "The hull is built from a list of measured and predicted phases of these elements, in the same method. Most of those were relaxed by a learned potential and then loosely by DFT, which in a few left the potential's cell as it was.", "In our tests the cohesive energies of 22 transition metals missed by 0.4 eV per atom on average, and a compound carries its elements' errors in proportion.", "The states at the Fermi level are averaged over about 0.1 eV.", "A label such as Zn1 counts that element's sites, in the structure's order.", "The formation energy is relative to fcc Ag and hcp Zn."], "structure": {"cell": {"a": 5.561, "b": 9.793, "c": 4.368}, "sites": [["Ag", "4c", 0, 0.0908, 0.25], ["Zn", "4c", 0, 0.5818, 0.25], ["Zn", "8g", 0.2453, 0.3342, 0.25]], "relaxed_in": "r²SCAN", "before_relaxation": {"source": "a calculated one from the Alexandria database", "space_group": "Cmcm", "cell": {"a": 5.687, "b": 9.876, "c": 4.42}, "sites": [["Ag", "4c", 0, 0.0909, 0.25], ["Zn", "4c", 0, 0.5823, 0.25], ["Zn", "8g", 0.2461, 0.3347, 0.25]]}}, "values": {"formation_energy_eV_per_atom": -0.029, "energy_above_hull_meV_per_atom": 10, "cohesive_energy_eV_per_atom": 1.85, "band_gap_eV": 0.0, "states_at_fermi_level_per_eV_per_atom": 0.21, "unenhanced_sommerfeld_coefficient_mJ_per_K2_per_mol_of_atoms": 0.49, "density_g_per_cm3": 8.49, "volume_Å3_per_atom": 14.87, "magnetic_order": "none", "dimensions_of_bonding": 3, "is_polar": false, "nearest_neighbours_Å": {"Ag–Zn": 2.7, "Zn–Zn": 2.7}, "neighbours": {"Ag": "10 Zn at 2.70 to 2.88 Å and 2 Ag at 2.82 Å [anticuboctahedron]", "Zn1": "10 Zn at 2.70 to 2.85 Å and 2 Ag at 2.78 Å [anticuboctahedron]", "Zn2": "8 Zn at 2.70 to 2.85 Å and 4 Ag (2 at 2.70, 1 at 2.75 and 1 at 2.88 Å) [anticuboctahedron]"}, "lowest_mixture_of_other_formulas": [{"formula": "AgZn2", "space_group": "Fd-3m", "share_of_atoms": 0.5, "formation_energy_eV_per_atom": -0.048, "structure_is_by_analogy": true}, {"formula": "AgZn5", "space_group": "P-62m", "share_of_atoms": 0.5, "formation_energy_eV_per_atom": -0.032, "structure_is_from": "OQMD"}], "energy_above_that_mixture_meV_per_atom": 10}, "measured": ["Measured on Ag0.25Zn0.75 (alloy, P63/mmc): band gap 0 eV (a metal, no gap).", "Measured on AgZn3 (P63/mmc): formation enthalpy -21.8 kJ/mol (298 K)."], "notes_on_the_results": {"notes": ["Another structure of this formula, one from the Materials Project in space group P6_3/mmc, lies 4 meV per atom below the crystal, which counts as a tie, and has nearly the same volume.", "No lower state came from starting with parallel spins."]}, "run_times": {"relaxation_and_ground_state": ["The learned potential PET-MAD, first guess at the structure, which DFT may not use (8 atoms): 16 s on 4 vCPUs (AMD EPYC).", "r²SCAN single point, 5 runs (8 atoms): from 6 s (280 k-points, light settings) to 15 s (768 k-points) on 4 vCPUs (AMD EPYC), summing to 54 s.", "r²SCAN relaxation, 2 runs (8 atoms): 9 s (336 k-points, 6 steps) and 10 s (768 k-points, 4 steps) on 16 vCPUs (AMD EPYC).", "r²SCAN single point with band energies (8 atoms, 360 k-points, bands at 311 k-points): 8 s on 16 vCPUs (AMD EPYC).", "Together these used 12 vCPU-minutes."]}}